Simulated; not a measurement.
{"formula": "SrRh2Zn2", "space_group": "I4/mmm", "property": "plasma frequency and Fermi velocity", "method": {"name": "r²SCAN", "program": "The DFT code and BoltzTraP2 26.3.1", "known_error": "In our tests on 28 metals, its plasma frequencies missed the measured ones by 13% in the median and were mostly too high, most of all in the magnets Fe and FeSn, at 1.7 and 2.6 times the measured."}, "notes": ["BoltzTraP2 interpolated the bands from 180 irreducible k-points. The sums over the Fermi surface are at 300 K, without spin–orbit coupling. The plasma frequency is Drude's, unscreened. All electrons are taken to have one mean free path λ, which isn't calculated. Correlations that make electrons heavier are left out."], "values": {"plasma_frequency_eV": 3.94, "rms_fermi_velocity_1e5_m_per_s": 5.16, "resistivity_times_mean_free_path_1e-16_ohm_m2": 17.4, "lowest_plasma_frequency_eV": 3.32, "highest_plasma_frequency_eV": 4.95, "resistivity_times_mean_free_path_along_best_axis_1e-16_ohm_m2": 10.5, "resistivity_times_mean_free_path_along_worst_axis_1e-16_ohm_m2": 26.1}, "structure": {"cell": {"a": 4.296, "c": 10.255}, "sites": [["Sr", "2a", 0, 0, 0], ["Rh", "4e", 0, 0, 0.3788], ["Zn", "4d", 0, 0.5, 0.25]], "relaxed_in": "r²SCAN", "starting_structure": "a calculated one from the Alexandria database"}, "ground_state": {"method": "r²SCAN", "program": "dft", "energy_above_hull_meV_per_atom": 86, "magnetic_order": "none"}, "notes_on_the_results": {"notes": ["The plasma frequency is 3.32 eV in the ab plane and 4.95 along c, with a root mean square of 3.94. On their own k-mesh, these sums have 0.42 states per eV and atom at the Fermi level.", "The resistivity times λ is 26.1 × 10⁻¹⁶ Ω m² in the ab plane and 10.5 along c, with a harmonic mean of 17.4."]}, "run_times": {"this_property": ["r²SCAN single point with band energies, 3 runs (5 atoms, 512 k-points): from 15 s (bands at 89 k-points) to 20 s (bands at 320 k-points) on 4 vCPUs, summing to 55 s.", "BoltzTraP2, band interpolation and Boltzmann transport, 2 runs (5 atoms, 4 bands): 5 s (180 irreducible k-points) and 6 s (89 irreducible k-points) on 4 vCPUs (AMD EPYC).", "Together these used 4.4 vCPU-minutes."]}}